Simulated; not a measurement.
{"material": "PdO", "space_group": "P4_2/mmc (131)", "method": "Plane-wave PAW DFT in our DFT code, on a perfect, fully ordered crystal, which may really be disordered, or stable only at another pressure or temperature. The main method, r²SCAN, relaxed it at 0 K within its space group, and searched its primitive cell for a lower electronic or magnetic state. Its Fermi surface is in r²SCAN, PBEsol, LAK (the meta-GGA of Lebeda, Aschebrock and Kümmel), HSE06 and r²SCAN with spin–orbit coupling, all from that structure and any moments, with no further search. Spin–orbit coupling is left out unless it's named. The interpolated bands were cut into sheets at a row of energies, for a thermal mean at 295 K, and Chambers's formula was summed over the electrons' semiclassical orbits on them, without magnetic breakdown. Except in any section on phonons, the scattering isn't calculated. Every state is assumed to have either the same mean free path λ or the same relaxation time, whose size then cancels from the weak-field Hall coefficient.", "definitions": "The Hall tensor R is that of E = (R B) × J, and is negative for electrons. Its mean is a third of its trace. The Hall density is 1/|eR|, from that mean, and counts the carriers only for a single round pocket. ρλ is the resistivity times an equal path, and its mean is that of the mean conductivity. The Hall mobility is the size of the mean R over the mean resistivity, so in an anisotropic metal it mixes directions. It's left out where the anisotropy is extreme, or puts it above the mobility for every choice of axes. The ballistic conductance is per area of the named plane. x lies along a, y in the plane of a and b, and z at right angles to both.", "tests": "Our tests, as shares of a Hall tensor's largest component (or of 0.5e-10 m³/C, if that is more), for assumed scattering: in the main method, finer meshes and sheets moved about 4,000 metals' tensors at 0 K by a median 0.3%, about one in 100 by over 10%, and the worst by 56%. Our own sum over the triangles stands in for the orbits where the usual sheets failed, where ρλ differs over tenfold between directions, or where the tensors at 0 and 295 K lie very far apart. In PBEsol, VASP with BoltzTraP2 repeated 131 cells of up to 8 atoms within a median 2.5% for equal paths and 5% for equal times, though a tenth were over about 20% off, and the worst 73%. The finer settings moved the mean transverse magnetoresistance at 100 T nm by a median 0.3% of itself and up to 20%, where it's over 0.001%. HSE06's k-mesh is twice as coarse as the others', and neither it nor the phonons' meshes were tested.", "lab_check": "Our Hall coefficients missed their lab check, which was fixed beforehand for equal paths. In 15 nonmagnetic compounds at room temperature, two of them silicides and none an aluminide, the main method's differed from the measured ones by a median 59%, with one sign wrong, and 5 of 14 elements' signs were wrong too. For equal times the compounds' differed by 57%, with no sign wrong. With the phonons' own scattering they differed by 39%, with no sign wrong, in the 14 that gave a value. Most of the measurements are of films or were read off figures, and three doubtful ones were left out. Other studies of three of our worst misses, which we looked for only afterwards, differ from those used by up to tenfold and lie nearer to ours, so these figures may overstate our errors up to twofold.", "doubts": ["Some of these results are doubtful; see the notes after them."], "with_the_phonons'_scattering": {"method": "The linearised Boltzmann equation was solved at 295 K, at each functional's own 0 K lattice and without spin–orbit coupling, with harmonic phonons and their couplings from density-functional perturbation theory. It leaves out thermal expansion, anharmonicity, defects and all other scattering. The mean free path is ρλ over the resistivity, averaged over three axes.", "by_method": {"r²SCAN": {"Hall_coefficient_1e-10_m3_C": {"field along a": -2.81, "field along c": 60.6, "mean": 18.3}, "resistivity_uohm_cm": {"along a": 25.7, "along c": 50.8, "mean": 30.8}, "mean_free_path_nm": 21.0, "Hall_mobility_cm2_V_s": 60.0, "cell_lengths_A": [3.053, 3.053, 5.364]}, "PBEsol": {"Hall_coefficient_1e-10_m3_C": {"field along a": -3.91, "field along c": 40.6, "mean": 10.9}, "resistivity_uohm_cm": {"along a": 18.3, "along c": 40.2, "mean": 22.4}, "mean_free_path_nm": 20.2, "Hall_mobility_cm2_V_s": 49.0, "cell_lengths_A": [3.035, 3.035, 5.34]}, "RPBE": {"Hall_coefficient_1e-10_m3_C": {"field along a": -2.44, "field along c": 31.7, "mean": 8.93}, "resistivity_uohm_cm": {"along a": 21.1, "along c": 46.6, "mean": 25.8}, "mean_free_path_nm": 16.5, "Hall_mobility_cm2_V_s": 35.0, "cell_lengths_A": [3.13, 3.13, 5.443]}}, "the_resistivity's_lab_check": "This method missed its lab check. At room temperature the main method differed from the measured phonon-limited resistivities of 10 compounds by a factor of 1.6 on average (7 too low). Studies of one compound can differ by 70%. It differed from 16 less certain values, most of which include defects' resistance, by a factor of 1.9 on average (15 too low)."}, "Hall_coefficient_at_295_K_for_assumed_scattering_1e-10_m3_C": {"r²SCAN": {"equal_mean_free_paths": {"field along a": -6.29, "field along c": 16.9, "mean": 1.46}, "equal_relaxation_times": {"field along a": -19.4, "field along c": 27.7, "mean": -3.71}}, "PBEsol": {"equal_mean_free_paths": {"field along a": -4.06, "field along c": 12.4, "mean": 1.42}, "equal_relaxation_times": {"field along a": -14.9, "field along c": 15.5, "mean": -4.77}}, "LAK": {"equal_mean_free_paths": {"field along a": -8.65, "field along c": 28.7, "mean": 3.81}, "equal_relaxation_times": {"field along a": -23.7, "field along c": 47.2, "mean": -0.047}}, "r²SCAN with spin–orbit coupling": {"equal_mean_free_paths": {"field along a": -6.48, "field along c": 18.0, "mean": 1.68}, "equal_relaxation_times": {"field along a": -24.7, "field along c": 12.2, "mean": -12.4}}}, "no_result": {"HSE06": "It has a gap, or at least no Fermi surface that could be resolved at 0 K."}, "its_mean_for_equal_paths": {"sign": "All 4 methods with a value have it positive, though they share that assumption.", "range_across_methods_1e-10_m3_C": 2.39, "as_percent_of_their_mean_size": 110.0, "equal_times_give_the_opposite_sign_in": ["r²SCAN", "PBEsol", "r²SCAN with spin–orbit coupling"]}, "from_that_mean": {"LAK": {"sign": "as of holes", "Hall_density_1e22_per_cm3": 1.64, "Hall_density_per_atom": 0.205, "Hall_mobility_for_each_nm_of_path_cm2_V_s": 0.409}}, "by_band_in_r²SCAN_for_equal_paths": {"about": "The bands near the Fermi level, upwards in energy, but for those with next to no part. Two that a screw axis sticks together on a face of the zone count as one.", "bands": [{"percent_of_the_conductivity": 5.9, "part_of_the_mean_Hall_coefficient_1e-10_m3_C": 7.98}, {"percent_of_the_conductivity": 44.1, "part_of_the_mean_Hall_coefficient_1e-10_m3_C": 29.6}, {"percent_of_the_conductivity": 50.0, "part_of_the_mean_Hall_coefficient_1e-10_m3_C": -36.1}]}, "magnetoresistance": {"about": "The rise of the resistivity in a field, in % and to no finer than 0.001, for equal paths. It depends only on the field times the path. A mean is over fields and currents along x, y and z. These values have no lab check.", "transverse_mean": {"r²SCAN": {"100 T nm": 4.0, "1000 T nm": 120.0}, "PBEsol": {"100 T nm": 3.4, "1000 T nm": 98.0}, "LAK": {"100 T nm": 4.7, "1000 T nm": 130.0}, "r²SCAN with spin–orbit coupling": {"100 T nm": 3.4, "1000 T nm": 120.0}}, "longitudinal_mean": {"r²SCAN": {"100 T nm": 1.5, "1000 T nm": 21.0}, "PBEsol": {"100 T nm": 1.3, "1000 T nm": 21.0}, "LAK": {"100 T nm": 1.8, "1000 T nm": 22.0}, "r²SCAN with spin–orbit coupling": {"100 T nm": 1.2, "1000 T nm": 20.0}}, "in_r²SCAN_at_100_T_nm": {"field along x": {"current along x": 1.4, "current along y": 3.3, "current along z": 5.3}, "field along y": {"current along x": 3.3, "current along y": 1.4, "current along z": 5.3}, "field along z": {"current along x": 3.5, "current along y": 3.5, "current along z": 1.6}}}, "Fermi_surface": {"r²SCAN": {"rho_lambda_1e-16_ohm_m2": {"along a": 59.3, "along c": 87.7, "mean": 66.5}, "mean_speed_1e5_m_s": 2.59, "ballistic_conductance_1e15_S_m2": {"(001)": 0.0883, "(100)": 0.118, "(110)": 0.122, "(101)": 0.114, "(111)": 0.12}}, "PBEsol": {"rho_lambda_1e-16_ohm_m2": {"along a": 39.6, "along c": 63.4, "mean": 45.3}, "mean_speed_1e5_m_s": 2.92, "ballistic_conductance_1e15_S_m2": {"(001)": 0.124, "(100)": 0.176, "(110)": 0.182, "(101)": 0.168, "(111)": 0.177}}, "LAK": {"rho_lambda_1e-16_ohm_m2": {"along a": 84.9, "along c": 116.0, "mean": 93.3}, "mean_speed_1e5_m_s": 2.17, "ballistic_conductance_1e15_S_m2": {"(001)": 0.0661, "(100)": 0.0834, "(110)": 0.0859, "(101)": 0.0812, "(111)": 0.0845}}, "r²SCAN with spin–orbit coupling": {"rho_lambda_1e-16_ohm_m2": {"along a": 65.9, "along c": 88.5, "mean": 72.1}, "mean_speed_1e5_m_s": 2.33, "ballistic_conductance_1e15_S_m2": {"(001)": 0.086, "(100)": 0.109, "(110)": 0.109, "(101)": 0.106, "(111)": 0.108}}}, "at_0_K": {"Hall_coefficient_1e-10_m3_C": {"r²SCAN": {"equal_mean_free_paths": {"field along a": 3.3, "field along c": 16.6, "mean": 7.72}, "equal_relaxation_times": {"field along a": -24.7, "field along c": 33.5, "mean": -5.29}}, "PBEsol": {"equal_mean_free_paths": {"field along a": 2.9, "field along c": 14.6, "mean": 6.82}, "equal_relaxation_times": {"field along a": -17.0, "field along c": 17.7, "mean": -5.41}}, "LAK": {"equal_mean_free_paths": {"field along a": 4.16, "field along c": 19.7, "mean": 9.35}, "equal_relaxation_times": {"field along a": -36.7, "field along c": 62.6, "mean": -3.63}}, "HSE06": "It has a gap, or at least no Fermi surface that could be resolved at 0 K.", "r²SCAN with spin–orbit coupling": {"equal_mean_free_paths": {"field along a": -6.72, "field along c": 19.4, "mean": 1.97}, "equal_relaxation_times": {"field along a": -32.7, "field along c": 13.7, "mean": -17.2}}}, "largest_change_of_a_component_with_finer_meshes_and_sheets_in_r²SCAN": {"equal_mean_free_paths": {"1e-10_m3_C": 0.077, "percent_of_the_largest_component": 0.5}, "equal_relaxation_times": {"1e-10_m3_C": 0.11, "percent_of_the_largest_component": 0.3}}}, "copper_calculated_likewise": {"Hall_coefficient_at_295_K_1e-10_m3_C": {"with_the_phonons'_scattering": {"r²SCAN": -0.399, "PBEsol": -0.389, "RPBE": -0.477}, "equal_mean_free_paths": {"r²SCAN": -0.357, "PBEsol": -0.358, "LAK": -0.35, "HSE06": -0.375}, "equal_relaxation_times": {"r²SCAN": -0.452, "PBEsol": -0.453, "LAK": -0.444, "HSE06": -0.472}}, "transverse_magnetoresistance_at_100_T_nm_percent": {"r²SCAN": 0.027, "PBEsol": 0.027, "LAK": 0.027, "HSE06": 0.028}}, "structure_in_r²SCAN": {"conventional_cell": {"lengths_A": [3.053, 3.053, 5.3641], "angles_deg": [90.0, 90.0, 90.0]}, "primitive_vectors_A": [[3.053, 0.0, 0.0], [0.0, 3.053, 0.0], [0.0, 0.0, 5.3641]], "fractional_sites": [["Pd", 0.0, 0.5, 0.0], ["Pd", 0.5, 0.0, 0.5], ["O", 0.0, 0.0, 0.25], ["O", 0.0, 0.0, 0.75]]}, "notes_on_the_results": {"doubts": ["It has a gap, or nearly one, in HSE06, so it may be no metal. A hybrid's coarse mesh can open a false gap.", "The mean Hall coefficient's sign depends on the scattering: r²SCAN's for equal paths is the opposite of that for equal times, and so may be wrong.", "In r²SCAN its bands' parts of the mean Hall coefficient for equal paths nearly cancel, so unequal scattering could change even its sign."]}, "run_times": ["r²SCAN relaxation of the crystal, with a search for lower electronic states, in our DFT code (4 atoms): 38 s on 32 vCPUs (AMD EPYC).", "r²SCAN Fermi sheets at 295 K, with their orbits in a magnetic field, in our DFT code (4 atoms): 157 s on 16 vCPUs (Intel Xeon).", "r²SCAN Fermi sheets at 0 K, with their orbits in a magnetic field, in our DFT code, 2 runs (4 atoms): 17 to 20 s each on 16 vCPUs (AMD EPYC, Intel Xeon).", "PBEsol Fermi sheets at 295 K, with their orbits in a magnetic field, in our DFT code (4 atoms): 124 s on 16 vCPUs (AMD EPYC).", "PBEsol Fermi sheets at 0 K, with their orbits in a magnetic field, in our DFT code (4 atoms): 15 s on 16 vCPUs (AMD EPYC 9755).", "LAK Fermi sheets at 295 K, with their orbits in a magnetic field, in our DFT code (4 atoms): 49 s on 16 vCPUs (AMD EPYC 9R45).", "LAK Fermi sheets at 0 K, with their orbits in a magnetic field, in our DFT code (4 atoms): 8 s on 16 vCPUs (AMD EPYC).", "HSE06 Fermi sheets at 295 K, with their orbits in a magnetic field, in our DFT code (4 atoms): 51 s on 16 vCPUs (Intel Xeon).", "HSE06 Fermi sheets at 0 K, with their orbits in a magnetic field, in our DFT code (4 atoms): 54 s on 16 vCPUs (Intel Xeon).", "r²SCAN with spin–orbit coupling Fermi sheets at 295 K, with their orbits in a magnetic field, in our DFT code (4 atoms): 81 s on 16 vCPUs (Intel Xeon).", "r²SCAN with spin–orbit coupling Fermi sheets at 0 K, with their orbits in a magnetic field, in our DFT code (4 atoms): 31 s on 16 vCPUs (Intel Xeon).", "r²SCAN phonons and their Hall coefficient, in our DFT code (4 atoms): 1,278 s on 32 vCPUs (AMD EPYC).", "PBEsol relaxation of the crystal, with a search for lower electronic states, in our DFT code (4 atoms): 29 s on 32 vCPUs (AMD EPYC).", "PBEsol phonons and their Hall coefficient, in our DFT code (4 atoms): 542 s on 32 vCPUs (AMD EPYC).", "RPBE relaxation of the crystal, with a search for lower electronic states, in our DFT code (4 atoms): 53 s on 32 vCPUs (Intel Xeon).", "RPBE phonons and their Hall coefficient, in our DFT code (4 atoms): 957 s on 32 vCPUs (AMD EPYC 9755)."]}